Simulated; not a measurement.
{"series": "Films of Mo (bcc) with diffuse faces", "what_changes": "the face and the current's direction", "about": "These values are gathered from the members' own records, and the series may have further members that aren't given here. A pair of members is compared in the methods that have both. The methods disagree on it if two put it in opposite orders, each by more than any stated margin, and it's otherwise too close to tell if one is within that margin. Signs are counted likewise. A percentage is null where the mean size is within the margin. Agreement between methods doesn't show that they're right.", "quantities": [{"quantity": "the resistivity at 10 nm and 295 K, in µΩ cm", "methods_and_checks": ["Plane-wave PAW DFT, on perfect crystals, each at its functional's own 0 K lattice. Each film or square line is a flawless single crystal at 295 K, with the bulk's bands, and with walls that are assumed to scatter every electron diffusely. Grain boundaries, liners, surface states and confinement are left out, so the narrowest widths only show that model's limit. It's solved in the relaxation-time approximation, in which each state takes the transport time of the nearest patch of the Fermi surface in the bulk's full Boltzmann solution for scattering by phonons. A mean is over 192 evenly spread orientations, as for long grains in series. This model passed its lab check on elemental metals' films. With diffuse faces the main method differed from 16 measured rises in resistivity of thin single-crystal films, of 6 elemental metals and nearly all from one laboratory, by 39% on average (12 too low), where our limit for passing is 50%, and gave about half of the one magnet's. It differed from 12 less certain values by a factor of 1.5 on average. An earlier study of this model missed a stricter limit on more films. Lines are unchecked. No compound has a firm check. The indices count a conventional cell whose a, b and c are 3.15, 3.15 and 3.15 Å."], "members": [{"member": "(001), with the current along [100]", "r²SCAN": 8.94, "PBEsol": 8.58, "RPBE": 9.44, "r²SCAN with spin–orbit coupling": 9.05}, {"member": "(001), with the current at right angles to [100]", "r²SCAN": 8.94, "PBEsol": 8.58, "RPBE": 9.44, "r²SCAN with spin–orbit coupling": 9.05}, {"member": "(110), with the current along [1-11]", "r²SCAN": 7.79, "PBEsol": 7.55, "RPBE": 8.36, "r²SCAN with spin–orbit coupling": 7.9}, {"member": "(110), with the current at right angles to [1-11]", "r²SCAN": 8.07, "PBEsol": 7.8, "RPBE": 8.63, "r²SCAN with spin–orbit coupling": 8.18}, {"member": "(111), with the current along [10-1]", "r²SCAN": 8.44, "PBEsol": 8.16, "RPBE": 8.96, "r²SCAN with spin–orbit coupling": 8.57}, {"member": "(111), with the current at right angles to [10-1]", "r²SCAN": 8.44, "PBEsol": 8.16, "RPBE": 8.96, "r²SCAN with spin–orbit coupling": 8.57}], "agreement": {"margin": 0.08, "all methods": {"on_each_member's_sign": {"agree": 6, "disagree": 0}, "on_each_pair's_order": {"agree": 13, "disagree": 0, "too_close_to_tell": 2}}, "PBEsol against r²SCAN": {"on_each_member's_sign": {"agree": 6, "disagree": 0}, "on_each_pair's_order": {"agree": 13, "disagree": 0, "too_close_to_tell": 2}, "mean_difference": -0.298, "mean_absolute_difference_as_percent_of_the_mean_size": 3.5, "mean_absolute_difference_in_changes_between_members_as_percent_of_their_mean_size": 10.4}, "RPBE against r²SCAN": {"on_each_member's_sign": {"agree": 6, "disagree": 0}, "on_each_pair's_order": {"agree": 13, "disagree": 0, "too_close_to_tell": 2}, "mean_difference": 0.528, "mean_absolute_difference_as_percent_of_the_mean_size": 6.3, "mean_absolute_difference_in_changes_between_members_as_percent_of_their_mean_size": 6.3}, "r²SCAN with spin–orbit coupling against r²SCAN": {"on_each_member's_sign": {"agree": 6, "disagree": 0}, "on_each_pair's_order": {"agree": 13, "disagree": 0, "too_close_to_tell": 2}, "mean_difference": 0.117, "mean_absolute_difference_as_percent_of_the_mean_size": 1.4, "mean_absolute_difference_in_changes_between_members_as_percent_of_their_mean_size": 1.9}}}]}